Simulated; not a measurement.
{"formula": "Ti2FeCoSb2", "space_group": "P-4m2", "property": "Mössbauer parameters", "of": {"nucleus": "121Sb"}, "method": {"name": "r²SCAN", "program": "dft", "known_error": "In our tests its isomer shifts missed 16 measured ones by 0.5 mm/s on average, and its quadrupole couplings missed 83 measured ones of various elements, three of them Sb's, by 10% in the median."}, "notes": ["The parameters are for atoms at rest. Velocities are for the γ ray of 37.13 keV. The coupling is eQVzz, for the ground level's tabulated quadrupole moment Q of −543 mb (Stone, IAEA, INDC(NDS)-0833, 2021).", "The hyperfine field rests on the calculated magnetic order, leaves out its orbital and dipolar parts, and isn't given as a value. At Sb in Pd₂MnSb it was 15% too large (Phys. Rev. C 13, OSTI 7362589).", "The isomer shift is against InSb, from the density at the nucleus by a straight line that is fitted to the measured shifts of 16 sites. In our tests that line put InSb itself at +0.47 mm/s, and not at zero. How well it ranks similar crystals hasn't been tested.", "Spin–orbit coupling is left out, which can move the gradients at and beside Sb. In our tests it moved some heavy elements' by next to nothing, and Bi's in Bi₂Se₃ by over half.", "The gradients are those of the magnetic state, whose order, uneven filling of the orbitals or slight distortion can give a site a gradient or an asymmetry that the structure's symmetry forbids.", "The remaining notes are on the crystal's structure and ground state.", "r²SCAN puts the magnetic metals Cr, Fe and Co too low in energy beside many of their compounds, so one that has been made can seem unstable, most of all where that element is among its competing phases.", "r²SCAN can give a metal moments that are too large, or that the real one lacks, and can choose the wrong order."], "values": {"sites": {"Sb": {"isomer_shift_mm_per_s": 2.9, "quadrupole_coupling_mm_per_s": 1.18, "Vzz_1e21_V_per_m2": -2.69, "asymmetry": 0.51, "Vzz_axis": "at right angles to c", "contact_hyperfine_field_T": null}}}, "structure": {"cell": {"a": 4.178, "c": 5.93}, "sites": [["Ti", "2g", 0, 0.5, 0.2562], ["Fe", "1a", 0, 0, 0], ["Co", "1c", 0.5, 0.5, 0.5], ["Sb", "2g", 0, 0.5, 0.7517]], "relaxed_in": "r²SCAN", "starting_structure": "a calculated one from the Open Quantum Materials Database"}, "ground_state": {"method": "r²SCAN", "program": "dft", "energy_above_hull_meV_per_atom": 28, "magnetic_order": "antiferromagnetic"}, "notes_on_the_results": {"notes": ["At Sb the calculation gives a contact hyperfine field of size 5.1 T.", "By Löwdin's projections, Sb's valence shell holds 1.55 s and 3.88 p electrons, of which the p orbital along the axis of Vzz holds 1.30 electrons, and the two across it 1.29 each on average. These counts move charge from anions to cations, so they compare only between sites with like neighbours, and to about 0.03 electron. In our tests an imbalance of under 0.2 electron followed the gradient poorly. In a few test crystals an s electron was worth about −19 mm/s of shift, and a p electron +1."]}, "run_times": {"this_property": ["r²SCAN single point with electric field gradients, 2 runs (12 atoms, spin-polarised): 41 s (432 k-points) and 50 s (968 k-points) on 16 vCPUs.", "r²SCAN single point (12 atoms, 432 k-points, spin-polarised): 34 s on 16 vCPUs (AMD EPYC).", "Together these used 33 vCPU-minutes."]}}